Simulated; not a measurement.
{"formula": "Sc4Hf3ZrN8", "space_group": "R-3m", "property": "relaxed structure and formation energy", "method": {"name": "r²SCAN", "program": "dft", "known_error": "On compounds other than oxides and halides in our tests, it missed measured formation enthalpies by 0.06 eV per atom and volumes by 1.6% on average. Its competing phases and elements may have used any of our builds. Put on one zero, their energies agreed within 0.13 meV per atom in nine of ten, but about one magnetic run in fifty ended in another state."}, "notes": ["A learned potential took the relaxation's first steps, and DFT finished it. No distortion of lower symmetry was looked for, except any that an order of spins or orbitals brings, so the crystal may be unstable against one.", "The values with spin–orbit coupling rest on a further run, with no atom moved. All the others leave it out.", "The hull is built from a list of measured and predicted phases of these elements, in the same method. Most of those were relaxed by a learned potential and then loosely by DFT, which in a few left the potential's cell as it was.", "In our tests the cohesive energies of 22 transition metals missed by 0.4 eV per atom on average, and a compound carries its elements' errors in proportion.", "The states at the Fermi level are averaged over about 0.1 eV.", "A label such as Sc1 counts that element's sites, in the structure's order.", "The formation energy is relative to hcp Sc (ferromagnetic in r²SCAN, unlike the real metal; the moments lower that metal by about 40 meV per Sc atom), hcp Hf, ω-Zr (lower in r²SCAN than its usual form) and N₂ molecules.", "Our list of phases has no other structure of this formula, so none was compared."], "structure": {"cell": {"a": 6.388, "c": 15.654}, "sites": [["Sc", "3a", 0, 0, 0], ["Sc", "9e", 0.5, 0, 0], ["Hf", "9d", 0.5, 0, 0.5], ["Zr", "3b", 0, 0, 0.5], ["N", "6c", 0, 0, 0.2483], ["N", "18h", 0.1651, 0.8349, 0.0844]], "relaxed_in": "r²SCAN", "before_relaxation": {"source": "a calculated one from the Alexandria database", "space_group": "R-3m", "cell": {"a": 6.414, "c": 15.727}, "sites": [["Sc", "3a", 0, 0, 0], ["Sc", "9e", 0.5, 0, 0], ["Hf", "9d", 0.5, 0, 0.5], ["Zr", "3b", 0, 0, 0.5], ["N", "6c", 0, 0, 0.248], ["N", "18h", 0.1645, 0.8355, 0.0843]]}}, "values": {"formation_energy_eV_per_atom": -2.107, "energy_above_hull_meV_per_atom": 9, "cohesive_energy_eV_per_atom": 7.06, "band_gap_eV": 0.0, "states_at_fermi_level_per_eV_per_atom": 0.23, "unenhanced_sommerfeld_coefficient_mJ_per_K2_per_mol_of_atoms": 0.53, "density_g_per_cm3": 8.27, "volume_Å3_per_atom": 11.53, "magnetic_order": "none", "formation_energy_with_spin_orbit_eV_per_atom": -2.105, "band_gap_with_spin_orbit_eV": 0.0, "states_at_fermi_level_with_spin_orbit_per_eV_per_atom": 0.23, "dimensions_of_bonding": 3, "is_polar": false, "nearest_neighbours_Å": {"Hf–N": 2.24, "Sc–N": 2.25, "Zr–N": 2.26}, "neighbours": {"Sc1": "6 N at 2.25 Å, 6 Sc at 3.19 Å and 6 Hf at 3.19 Å [ScN₆ octahedron]", "Sc2": "6 N (2 at 2.27 and 4 at 2.28 Å), 6 Sc at 3.19 Å, 4 Hf at 3.19 Å and 2 Zr at 3.19 Å [ScN₆ octahedron]", "Hf": "6 N at 2.24 Å, 4 Hf at 3.19 Å, 2 Zr at 3.19 Å and 6 Sc at 3.19 Å [HfN₆ octahedron]", "Zr": "6 N at 2.26 Å, 6 Hf at 3.19 Å and 6 Sc at 3.19 Å [ZrN₆ octahedron]", "N1": "3 Hf at 2.24 Å and 3 Sc at 2.27 Å", "N2": "2 Hf at 2.24 Å, 3 Sc (1 at 2.25 and 2 at 2.28 Å) and 1 Zr at 2.26 Å"}, "lowest_mixture_of_other_formulas": [{"formula": "Sc5Hf3N8", "space_group": "R-3m", "share_of_atoms": 0.75, "formation_energy_eV_per_atom": -2.153, "structure_is_from": "Alexandria"}, {"formula": "HfZrN2", "space_group": "P6_3/mmc", "share_of_atoms": 0.188, "formation_energy_eV_per_atom": -1.97, "structure_is_from": "Alexandria"}, {"formula": "ScZrN2", "space_group": "P4/mmm", "share_of_atoms": 0.062, "formation_energy_eV_per_atom": -2.106, "structure_is_from": "OQMD"}], "energy_above_that_mixture_meV_per_atom": 9}, "notes_on_the_results": {"notes": ["Through its 6 N, Sc1 shares edges with 6 Sc and 6 Hf, and corners with 6 Zr. Through its 6 N, Sc2 shares edges with 6 Sc, 4 Hf and 2 Zr, and corners with 6 Hf. Through its 6 N, Hf shares edges with 6 Sc, 4 Hf and 2 Zr, and corners with 6 Sc. Through its 6 N, Zr shares edges with 6 Sc and 6 Hf, and corners with 6 Sc.", "No lower state came from starting with parallel spins."]}, "run_times": {"relaxation_and_ground_state": ["The learned potential PET-MAD, first guess at the structure, which DFT may not use (16 atoms): 16 s on 4 vCPUs (AMD EPYC).", "r²SCAN single point, 4 runs (16 atoms): from 13 s (6×6×6 k-mesh, light settings) to 34 s (6×6×6 k-mesh, spin-polarised, light settings) on 4 vCPUs (AMD EPYC), summing to 87 s.", "r²SCAN single point (16 atoms, 11×11×11 k-mesh): 20 s on 16 vCPUs (AMD EPYC).", "r²SCAN relaxation (16 atoms, 6×6×6 k-mesh, 5 steps): 11 s on 16 vCPUs (AMD EPYC).", "r²SCAN single point with band energies (16 atoms, 6×6×6 k-mesh, bands at 162 k-points): 14 s on 16 vCPUs (AMD EPYC).", "r²SCAN single point with density of states (16 atoms, 5×5×5 k-mesh, 10×10×10 k-mesh for the density of states): 12 s on 16 vCPUs (AMD EPYC).", "r²SCAN+SOC single point with density of states (16 atoms, 5×5×5 k-mesh, 10×10×10 k-mesh for the density of states): 34 s on 16 vCPUs (AMD EPYC).", "Together these used 31 vCPU-minutes."]}}